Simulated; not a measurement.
{"formula": "Na4Ru(NO2)6·H2O", "space_group": "C2/c", "property": "effective masses", "method": {"name": "r²SCAN without spin–orbit coupling or phonons, as the bare bands' conductivity masses, averaged over each edge's carriers at 300 K", "program": "The DFT code and BoltzTraP2 26.3.1"}, "notes": ["A carrier's mass is the harmonic mean over directions.", "The distance to the next band is the least at one k-point, among the states within 0.1 eV of the edge.", "A density-of-states mass gives the effective density of states at 300 K, and can lie under the conductivity mass where a band isn't parabolic.", "Values are capped at 50 mₑ. A heavier mass is only rough, and the interpolation's noise can make it far too light.", "Coordinates of k are in the reciprocal axes of the conventional cell.", "The remaining notes are on the crystal's structure and ground state.", "The gap in r²SCAN is typically 20 to 30% too narrow, by our tests."], "caution": "Some of these results are doubtful; see the notes after them.", "values": {"electron_mass_mₑ": 4.5, "electron_masses_by_direction_mₑ": {"at 19° from the normal to the ab plane": 3.0, "along b": 5.2, "at 19° from a": 6.8}, "electron_density_of_states_mass_mₑ": 3.7, "effective_density_of_conduction_states_at_300_K_per_cm3": 1.8e+20, "conduction_bottom_at": "zone-boundary point k = (0, 1, 0)", "distance_to_the_next_conduction_band_eV": 0.01, "hole_mass_mₑ": 37, "hole_masses_by_direction_mₑ": {"at 13° from the normal to the ab plane": 22, "at 13° from a": 48, "along b": "over 50"}, "hole_density_of_states_mass_mₑ": 17, "effective_density_of_valence_states_at_300_K_per_cm3": 1.8e+21, "valence_top_at": "zone-boundary point k = (0, 1, 0)", "distance_to_the_next_valence_band_eV": 0.0}, "structure": {"cell": {"a": 7.886, "b": 12.771, "c": 12.166, "beta": 94.75}, "sites": [["Na", "8f", 0.1522, 0.1266, 0.378], ["Na", "8f", 0.2421, 0.4158, 0.3047], ["Ru", "4c", 0.25, 0.25, 0], ["N", "8f", 0.0225, 0.3252, 0.0171], ["N", "8f", 0.112, 0.1259, 0.9332], ["N", "8f", 0.2338, 0.191, 0.1563], ["H", "8f", 0.0082, 0.4393, 0.6869], ["O", "4e", 0, 0.5147, 0.25], ["O", "8f", 0.0426, 0.1165, 0.5539], ["O", "8f", 0.0466, 0.3848, 0.5541], ["O", "8f", 0.0562, 0.3079, 0.3996], ["O", "8f", 0.1557, 0.107, 0.1712], ["O", "8f", 0.1782, 0.0593, 0.8754], ["O", "8f", 0.2053, 0.2626, 0.7598]], "relaxed_in": "r²SCAN", "starting_structure": "a measured one from the Crystallography Open Database"}, "ground_state": {"method": "r²SCAN", "program": "dft", "energy_above_hull_meV_per_atom": 100, "magnetic_order": "none"}, "notes_on_the_results": {"notes": ["Holes, whose edge lies at the zone-boundary point k = (0, 1, 0): 22.0 mₑ at 13° from the normal to the ab plane, 48.4 at 13° from a and 71 along b, with a harmonic mean of 37.4. Their density-of-states mass, with all bands and valleys, is 17.4 mₑ. At the edge's own wavevector, the next band lies 0.08 eV lower. Among the states within 0.1 eV of the edge, that vertical distance falls to zero."], "on_the_method": {"known_error": "We have no test on bands as narrow as its electrons' and holes', whose masses depend strongly on the functional, and whose real carriers often hop as small polarons."}}, "run_times": {"this_property": ["r²SCAN single point with band energies, 5 runs (52 atoms, 18 k-points): from 14 s (bands at 32 k-points) to 93 s (bands at 320 k-points) on 16 vCPUs (AMD EPYC), summing to 4.3 min.", "BoltzTraP2, band interpolation and Boltzmann transport (52 atoms, 14 bands, 313 irreducible k-points): 5 s on 4 vCPUs (Intel Xeon).", "Together these used 69 vCPU-minutes."]}}